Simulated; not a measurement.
{"formula": "C8H24F6N7NiP", "space_group": "P-1", "property": "effective masses", "method": {"name": "r²SCAN+rVV10 without spin–orbit coupling or phonons, as the bare bands' conductivity masses, averaged over each edge's carriers at 300 K", "program": "The DFT code and BoltzTraP2 26.3.1", "known_error": "We have no test on magnets or on bands as narrow as its electrons' and holes', whose masses depend strongly on the functional, and whose real carriers often hop as small polarons."}, "notes": ["A carrier's mass is the harmonic mean over directions.", "The distance to the next band is the least at one k-point, among the states within 0.1 eV of the edge.", "The moments are held in their order, which a real crystal may have lost at 300 K. Another order, even of nearly the same energy, can halve or double a heavy mass.", "Values are capped at 50 mₑ. A heavier mass is only rough, and the interpolation's noise can make it far too light.", "The remaining notes are on the crystal's structure and ground state.", "r²SCAN makes azides too stable beside N₂. So an azide can seem stable though the real one would release energy by giving off N₂.", "Without a U, the gap in r²SCAN+rVV10 of a compound with moments on an open d shell can be several times too narrow.", "r²SCAN+rVV10 can choose the wrong magnetic order, or give one to a crystal that really has none."], "caution": "Some of these results are doubtful; see the notes after them.", "values": {"electron_mass_mₑ": 17, "electron_masses_by_direction_mₑ": {"along a": 5.8, "at 20° from [011]": "over 50", "at 11° from [01−1]": "over 50"}, "electron_density_of_states_mass_mₑ": 11, "effective_density_of_conduction_states_at_300_K_per_cm3": 9.2e+20, "distance_to_the_next_conduction_band_of_its_spin_eV": 0.53, "hole_mass_mₑ": "over 50", "hole_masses_by_direction_mₑ": {"at 7° from the normal to the ac plane": "over 50", "at 10° from [101]": "over 50", "at 11° from [10−1]": "over 50"}, "hole_density_of_states_mass_mₑ": 19, "effective_density_of_valence_states_at_300_K_per_cm3": 2e+21, "distance_to_the_next_valence_band_of_its_spin_eV": 0.22}, "structure": {"cell": {"a": 6.262, "b": 8.582, "c": 8.578, "alpha": 115.95, "beta": 91.28, "gamma": 109.91}, "sites": [["Ni", "1a", 0, 0, 0], ["C", "2i", 0.1098, 0.3744, 0.3381], ["C", "2i", 0.1371, 0.3829, 0.0626], ["C", "2i", 0.1651, 0.2784, 0.8741], ["C", "2i", 0.4436, 0.3586, 0.2165], ["P", "1f", 0.5, 0, 0.5], ["N", "1d", 0.5, 0, 0], ["N", "2i", 0.0232, 0.0757, 0.8008], ["N", "2i", 0.1915, 0.302, 0.1715], ["N", "2i", 0.298, 0.9407, 0.9579], ["H", "2i", 0.0437, 0.6334, 0.9379], ["H", "2i", 0.0781, 0.6734, 0.6908], ["H", "2i", 0.1405, 0.9521, 0.2517], ["H", "2i", 0.0892, 0.0005, 0.7012], ["H", "2i", 0.1156, 0.3357, 0.7941], ["H", "2i", 0.158, 0.3207, 0.4216], ["H", "2i", 0.1897, 0.5286, 0.4093], ["H", "2i", 0.2461, 0.534, 0.1226], ["H", "2i", 0.3449, 0.2953, 0.8692], ["H", "2i", 0.479, 0.2871, 0.2862], ["H", "2i", 0.5278, 0.5111, 0.3021], ["H", "2i", 0.4842, 0.6803, 0.9026], ["F", "2i", 0.2426, 0.8658, 0.4958], ["F", "2i", 0.4024, 0.1557, 0.5103], ["F", "2i", 0.4426, 0.9017, 0.2861]], "relaxed_in": "r²SCAN+rVV10", "starting_structure": "a measured one from the Crystallography Open Database"}, "ground_state": {"method": "r²SCAN+rVV10", "program": "dft", "energy_above_hull_meV_per_atom": 182, "magnetic_order": "antiferromagnetic"}, "notes_on_the_results": {"notes": ["Electrons: 5.84 mₑ along a, 140 at 20° from [011] and 780 at 11° from [01−1], with a harmonic mean of 16.7. Their density-of-states mass, with all bands and valleys, is 11.1 mₑ. At the edge's own wavevector, the next band of its spin lies 0.59 eV higher. Among the states within 0.1 eV of the edge, that vertical distance falls to about 0.53 eV.", "Holes: 190 mₑ at 7° from the normal to the ac plane, 510 at 10° from [101] and 2900 at 11° from [10−1], with a harmonic mean of 390. Their density-of-states mass, with all bands and valleys, is 18.6 mₑ. At the edge's own wavevector, the next band of its spin lies 0.24 eV lower. Among the states within 0.1 eV of the edge, that vertical distance falls to about 0.22 eV.", "The gap of these bands, 2.60 eV, is well under HSE06's, 4.75, but HSE06 can overstate the gaps of such compounds, so either may be the nearer.", "The magnetic cell is twice as large as the crystal's primitive cell. That folds the bands, so the next band can be the same one, brought from another wavevector.", "The remaining notes are on the crystal's structure and ground state.", "Its volume ends 10% smaller than in the measured structure from which it began. The calculation leaves out thermal and zero-point expansion."]}, "run_times": {"this_property": ["r²SCAN+rVV10 single point with band energies, 5 runs (94 atoms, 60 k-points, spin-polarised): from 50 s (bands at 1 k-point) to 4.2 min (bands at 320 k-points) on 16 vCPUs (AMD EPYC), summing to 15 min.", "BoltzTraP2, band interpolation and Boltzmann transport (94 atoms, 8 bands, 209 irreducible k-points): 3 s on 4 vCPUs (AMD EPYC).", "Together these used 3.9 vCPU-hours."]}}